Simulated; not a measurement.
{"formula": "Ba3CaSi2", "space_group": "Ibam", "property": "surface energy and band edges", "of": {"face": "(1 1 0)", "terminations": ["Si, with Ba at 0.64 Å beneath it as cut", "Si, with Ba at 0.38 Å beneath it as cut"]}, "method": {"name": "r²SCAN on a slab, with HSE06 for the band edges that are marked so", "program": "dft", "known_error": "We haven't tested such a face's values against measurement."}, "notes": ["The cut breaks 6.2 Ba–Si (3.34 to 3.49 Å) and 3.1 Ca–Si (3.09 Å) bonds per nm², besides 6.2 Ba–Ca (3.85 Å) and 3.1 Ba–Ba (4.19 Å) contacts, for the two new faces together.", "The slab's two sides differ, so its energy and stress are their means, and any pair of numbers is in the order of the terminations.", "The slab is bare and stoichiometric. A learned potential (PET-OMat) chose its cut and starting positions, from which r²SCAN relaxed it, with its middle held. A reconstruction may have been missed."], "caution": "The crystal's structure or ground state is in some doubt; see the notes after the results.", "structure": {"cell": {"a": 7.693, "b": 16.066, "c": 7.276}, "sites": [["Ba", "4a", 0, 0, 0.25], ["Ba", "8j", 0.204, 0.313, 0], ["Ca", "4b", 0.5, 0, 0.25], ["Si", "8j", 0.2225, 0.6131, 0]], "relaxed_in": "r²SCAN", "starting_structure": "a calculated one from the Alexandria database", "slab": {"atoms": 36, "thickness_A": 20.8, "surface_cell": {"a": 7.28, "b": 9.62, "gamma": 67.8}}}, "values": {"mean_surface_energy_J_per_m2": 0.6, "ionisation_energy_eV": null, "electron_affinity_eV": null, "mean_tensile_surface_stress_averaged_over_directions_N_per_m": 0.1, "outer_atoms_move_out_from_slab_middle_A": [{"Si": -0.4}, {"Si": -0.86}]}, "ground_state": {"method": "r²SCAN", "program": "dft", "energy_above_hull_meV_per_atom": 44, "magnetic_order": "none"}, "notes_on_the_results": {"notes": ["Once relaxed, the slab seems to have an electric field inside, which tilts its levels from one face to the other. So its levels are unreliable, and aren't given as values.", "Relaxing forms new Ba–Si bonds of 3.45 Å in place of severed ones.", "Another cut of this face gives 0.67 J/m².", "The remaining notes are on the crystal's structure and ground state.", "In r²SCAN, a gap as narrow as this crystal's is often half the real one, or less."]}, "run_times": {"this_property": ["The learned potential PET-OMat, first guess at the structure, which DFT may not use (12 atoms): 7 s on 4 vCPUs (Intel Xeon).", "The learned potential PET-OMat, screening and relaxations of candidate slabs, 4 runs (at most 128 atoms): from 35 s (1 face) to 6.2 min (12 faces) on 16 vCPUs (AMD EPYC), summing to 9.5 min.", "r²SCAN relaxation in a fixed cell, 8 runs (cell with vacuum): from 22 s (24 atoms, 12 k-points, 4 steps) to 67 s (36 atoms, 16 k-points, 6 steps) on 16 vCPUs, summing to 5.7 min.", "r²SCAN single point, 7 runs: from 11 s (12 atoms, 80 k-points) to 92 s (24 atoms, 16 k-points, cell with vacuum) on 4 vCPUs, summing to 4.3 min.", "r²SCAN single point, 10 runs (cell with vacuum): from 6 s (24 atoms, 6 k-points) to 43 s (36 atoms, 12 k-points) on 16 vCPUs, summing to 3.5 min.", "r²SCAN single point with band energies, 4 runs (36 atoms, cell with vacuum): from 42 s (16 k-points, bands at 16 k-points) to 1.7 min (16 k-points, bands at 15 k-points) on 16 vCPUs, summing to 4.2 min.", "r²SCAN single point with band energies, 2 runs (12 atoms, bands at 1 k-point): 11 s (32 k-points) and 20 s (48 k-points) on 4 vCPUs (Intel Xeon).", "HSE06 single point with band energies (12 atoms, 32 k-points, bands at 1 k-point): 25 s on 16 vCPUs (Intel Xeon).", "HSE06 single point with band energies, 2 runs (12 atoms, 32 k-points, bands at 4 k-points): 34 to 35 s each on 16 vCPUs (AMD EPYC).", "HSE06 single point, 4 runs (24 atoms, cell with vacuum): from 41 s (9 k-points) to 2.1 min (6 k-points) on 16 vCPUs, summing to 5.5 min.", "Together these used 8.3 vCPU-hours.", "These runs were for 4 cuts of its faces together."]}}